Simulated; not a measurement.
{"material": "amorphous SiO₂/largely crystalline HfO₂ with an oxide layer of 75% Ca and 25% Li", "family": "dipole layers between amorphous silica and largely crystalline hafnia", "design": {"dopant": "Ca", "codopant": "Li", "share": 25}, "added_cations_1e14_per_cm2": {"Ca": 5.44, "Li": 1.81}, "method": "Learned potentials made this structure. NEP89 quenched the two films, and PET-MAD relaxed them, and then, with every mass set to 25 u, melted the middle of the stack at 5000 K, held it at 3200 K for 4.5 ps, cooled it to 1400 K in 9 ps and then to 100 K, and relaxed it. r²SCAN at 500 eV (PAW, Γ point, dipole correction) then relaxed it for up to 12 steps, towards 0.12 eV/Å. Atoms tagged 0 stayed where the potentials put them, and those tagged 2 moved as one body. The undoped stacks' and crystalline oxides' values were calculated beforehand in the DFT code, with the same PAW files. A threshold shift is the vacuum step of a blank, which is the same stack with a layer of HfO₂, less this stack's.", "check_against_measurements": "This method missed its check: for six elements, differences between mean shifts were 0.32 V off, where 0.25 was allowed and predicting no change gives 0.44. That supports a large change's direction, and not its size. The other quantities are unchecked. No measured shift was compared for Ca. No measured shift was compared for Li.", "limits": "There is no silicon channel, gate metal or fixed charge, and the layer was put at the interface by hand. The potentials have no explicit long-range electrostatics. PET-MAD's energies favour large dipoles more than r²SCAN's do, so it probably exaggerates differences between layers. The slab's free faces can set its gap. The melt's height is fixed by an assumed volume for each oxide, which the added thickness mostly repeats.", "note": "This is one small glass. Its step scatters from glass to glass by 0.6 to 1.2 V, depending on the layer, so only the mean of many is a prediction. A state's shares are as the DFT code divides it among the atoms, and another division would give other shares.", "zero_of_the_shifts": "The blank only adds HfO₂ to HfO₂, which should shift nothing, yet its vacuum step lies 0.26 ± 0.05 V from that of the stack with no layer, for an unknown cause. So the zero of these shifts is unsure by about that much, and those from the blank were mostly more negative than the measured ones.", "threshold_shift_of_all_cells_V": {"mean": -0.834, "standard_error": 0.082, "cells": 124, "mean_from_the_stack_with_no_layer": -0.563}, "r2SCAN": {"vacuum_step_hafnia_less_silica_eV": -1.226, "slab_gap_eV": 4.161, "highest_filled_state_shares": {"Si": 0.02, "O": 0.95, "Hf": 0.01, "Li": 0.01, "Ca": 0.02}, "lowest_empty_state_shares": {"Si": 0.0, "O": 0.39, "Hf": 0.61, "Li": 0.0, "Ca": 0.0}, "threshold_shift_V": -0.856, "largest_force_left_eV_per_angstrom": 0.153, "dopants": {"Ca": {"effective_coordination_number": 4.14, "oxygen_bond_angstrom": 2.288, "share_of_its_oxygens_on_Si": 0.83, "share_of_its_oxygens_on_Hf": 0.39}, "Li": {"effective_coordination_number": 3.54, "oxygen_bond_angstrom": 1.95, "share_of_its_oxygens_on_Si": 0.67, "share_of_its_oxygens_on_Hf": 0.56}}, "Si_O_Si_bridges": 40, "oxygens_on_one_Si": 16, "O_O_bonds": 0}, "structure_from_the_learned_potentials": {"cell_angstrom": [10.5, 10.5, 28.0], "elements": "Si Si Si O O Si O Si O O O O O Si O Si O Si O O O Si O O Si O O O O O Si Si Si O Si Si O Si O O O O Si O Si O O O O O Si Si O O O Si Si O O O Si O O Si O O O O O O O O Hf O O O Hf O O O O O O O O O O O Hf Hf O O O O Hf O Hf Hf Hf Hf Hf O O O O Hf O Hf O Hf Hf O O O O Hf O O Hf O Hf Hf Hf O O Hf Hf O Hf Hf O O O O Hf O O O O O O O O O Li O Ca Ca O O Ca Ca O O Ca O O Ca Li", "tags": "100000100111101010100010000011111100110000011010001111111110111101101000122212212212222111111221112121211212122211211122211221112212212111221221111111111111111", "positions_angstrom": [[8.0, 7.084, 13.488], [4.351, 6.326, 8.678], [2.448, 8.462, 7.829], [2.838, 4.144, 5.989], [7.627, 9.33, 5.132], [5.653, 1.527, 7.579], [5.11, 0.793, 8.927], [7.677, 0.293, 5.826], [6.146, 0.677, 6.259], [3.499, 7.811, 12.549], [9.961, 7.358, 10.425], [3.989, 6.645, 10.231], [8.007, 8.501, 12.658], [7.079, 5.138, 5.932], [3.925, 9.465, 10.633], [1.261, 4.443, 6.239], [1.474, 6.064, 9.636], [0.442, 7.311, 6.18], [1.294, 1.792, 12.143], [1.574, 8.473, 6.446], [0.241, 3.421, 5.438], [9.214, 2.897, 5.754], [4.724, 4.518, 15.498], [8.537, 1.519, 5.095], [8.112, 7.9, 5.762], [5.745, 7.101, 8.52], [7.882, 7.853, 7.382], [10.353, 6.924, 7.631], [1.84, 3.54, 10.291], [3.787, 2.556, 12.029], [0.471, 7.24, 9.157], [8.612, 0.912, 11.083], [9.072, 6.007, 10.759], [9.906, 4.704, 10.184], [7.291, 6.694, 8.372], [4.309, 4.074, 6.668], [5.747, 10.106, 13.007], [1.361, 4.869, 15.278], [3.362, 9.729, 8.177], [4.557, 2.524, 6.98], [8.149, 4.062, 5.37], [8.451, 0.153, 7.244], [8.473, 1.536, 8.112], [7.315, 10.399, 10.997], [3.765, 0.062, 9.471], [7.405, 5.312, 7.523], [1.364, 8.556, 9.044], [3.285, 7.091, 7.744], [7.002, 2.208, 8.182], [9.685, 7.836, 5.327], [6.717, 9.265, 12.042], [6.079, 3.603, 15.489], [7.785, 6.296, 9.84], [5.912, 8.066, 11.29], [9.831, 0.104, 11.802], [0.345, 0.711, 12.919], [2.469, 2.291, 11.152], [9.077, 1.244, 9.563], [10.252, 4.506, 15.495], [4.376, 4.826, 8.102], [4.297, 7.953, 11.176], [10.257, 6.464, 17.319], [8.72, 5.942, 12.346], [0.916, 4.556, 9.483], [0.984, 4.418, 7.859], [2.735, 1.172, 9.983], [6.528, 6.626, 13.916], [9.368, 2.627, 7.352], [8.127, 2.211, 11.887], [7.318, 6.586, 5.197], [1.026, 5.926, 5.601], [5.529, 4.662, 5.742], [1.337, 9.639, 18.797], [3.878, 6.359, 21.082], [6.365, 1.113, 22.841], [3.878, 9.859, 21.084], [6.857, 2.882, 18.806], [6.407, 6.36, 20.885], [1.16, 6.355, 20.906], [5.267, 4.516, 19.154], [6.364, 4.611, 22.839], [3.565, 1.106, 22.902], [5.373, 1.182, 19.128], [8.804, 8.107, 22.905], [1.119, 4.606, 22.862], [6.365, 8.116, 22.835], [9.134, 2.852, 21.09], [7.75, 6.66, 17.1], [6.692, 9.93, 18.798], [4.069, 8.348, 17.36], [5.264, 8.216, 19.23], [10.487, 4.489, 19.088], [7.738, 4.756, 18.813], [6.406, 9.866, 20.881], [2.416, 6.357, 22.485], [7.944, 1.118, 19.204], [1.219, 6.202, 18.679], [8.941, 4.845, 17.037], [10.252, 1.104, 21.385], [9.379, 1.063, 17.734], [7.657, 9.858, 22.469], [2.088, 5.29, 16.792], [1.161, 9.858, 20.904], [5.726, 2.821, 16.981], [2.574, 4.729, 19.118], [2.416, 2.855, 22.485], [9.131, 7.289, 14.616], [10.249, 4.604, 21.387], [8.118, 9.971, 17.252], [7.657, 6.357, 22.472], [2.416, 9.857, 22.486], [9.134, 9.855, 21.088], [10.473, 8.087, 19.253], [0.104, 9.792, 17.253], [6.409, 2.856, 20.882], [1.366, 2.985, 18.803], [2.409, 7.853, 18.456], [10.09, 1.527, 14.095], [7.657, 2.854, 22.471], [3.564, 8.107, 22.901], [4.996, 4.609, 21.366], [3.939, 4.53, 17.537], [6.514, 6.444, 18.767], [1.162, 2.851, 20.903], [3.88, 2.858, 21.086], [9.125, 8.166, 17.565], [4.343, 1.104, 17.116], [4.954, 6.432, 17.384], [4.995, 8.11, 21.363], [4.997, 1.109, 21.365], [2.112, 3.539, 14.806], [1.12, 8.108, 22.862], [8.803, 4.604, 22.903], [3.127, 2.629, 17.79], [10.25, 8.107, 21.387], [7.793, 8.152, 19.077], [3.704, 8.22, 15.493], [0.289, 1.04, 19.299], [1.121, 1.108, 22.862], [8.807, 1.103, 22.904], [0.439, 2.307, 17.194], [9.134, 6.356, 21.093], [3.563, 4.608, 22.9], [8.402, 2.793, 17.376], [6.654, 6.279, 15.671], [5.459, 9.864, 17.158], [0.548, 7.836, 13.527], [1.452, 1.524, 15.396], [3.735, 1.138, 15.279], [6.324, 2.716, 14.207], [3.671, 9.776, 13.836], [8.744, 3.304, 13.782], [2.95, 10.285, 17.82], [7.426, 4.502, 15.683], [5.91, 1.738, 12.231], [1.288, 10.069, 13.606], [1.676, 6.113, 14.305], [4.054, 6.412, 14.174], [3.624, 2.872, 14.0]]}, "structure_after_r2SCAN": {"cell_angstrom": [10.5, 10.5, 28.0], "elements": "Si Si Si O O Si O Si O O O O O Si O Si O Si O O O Si O O Si O O O O O Si Si Si O Si Si O Si O O O O Si O Si O O O O O Si Si O O O Si Si O O O Si O O Si O O O O O O O O Hf O O O Hf O O O O O O O O O O O Hf Hf O O O O Hf O Hf Hf Hf Hf Hf O O O O Hf O Hf O Hf Hf O O O O Hf O O Hf O Hf Hf Hf O O Hf Hf O Hf Hf O O O O Hf O O O O O O O O O Li O Ca Ca O O Ca Ca O O Ca O O Ca Li", "tags": "100000100111101010100010000011111100110000011010001111111110111101101000122212212212222111111221112121211212122211211122211221112212212111221221111111111111111", "positions_angstrom": [[8.073, 7.114, 13.539], [4.351, 6.326, 8.678], [2.448, 8.462, 7.829], [2.838, 4.144, 5.989], [7.627, 9.33, 5.132], [5.653, 1.527, 7.579], [5.11, 0.806, 8.947], [7.677, 0.293, 5.826], [6.146, 0.677, 6.259], [3.478, 7.717, 12.483], [9.995, 7.389, 10.422], [3.996, 6.591, 10.228], [8.032, 8.52, 12.714], [7.079, 5.138, 5.932], [3.988, 9.416, 10.601], [1.261, 4.443, 6.239], [1.476, 6.05, 9.638], [0.442, 7.311, 6.18], [1.318, 1.722, 12.137], [1.574, 8.473, 6.446], [0.241, 3.421, 5.438], [9.214, 2.897, 5.754], [4.941, 4.32, 15.313], [8.537, 1.519, 5.095], [8.112, 7.9, 5.762], [5.745, 7.101, 8.52], [7.882, 7.853, 7.382], [10.353, 6.924, 7.631], [1.792, 3.497, 10.284], [3.833, 2.51, 11.883], [0.484, 7.232, 9.143], [8.715, 0.73, 10.99], [9.098, 6.055, 10.774], [9.903, 4.731, 10.205], [7.291, 6.694, 8.372], [4.309, 4.074, 6.668], [5.784, 10.111, 12.82], [1.487, 4.731, 15.039], [3.362, 9.729, 8.177], [4.557, 2.524, 6.98], [8.149, 4.062, 5.37], [8.451, 0.153, 7.244], [8.473, 1.536, 8.112], [7.435, 10.204, 10.83], [3.77, 0.04, 9.472], [7.405, 5.312, 7.523], [1.381, 8.545, 9.052], [3.285, 7.091, 7.744], [7.002, 2.208, 8.182], [9.685, 7.836, 5.327], [6.77, 9.199, 11.963], [6.213, 3.292, 15.26], [7.81, 6.323, 9.848], [5.945, 7.958, 11.302], [9.955, -0.081, 11.662], [0.437, 0.513, 12.814], [2.461, 2.246, 11.112], [9.16, 1.198, 9.508], [10.413, 4.247, 15.224], [4.376, 4.826, 8.102], [4.329, 7.9, 11.151], [10.381, 6.199, 17.048], [8.858, 6.059, 12.388], [0.902, 4.544, 9.481], [0.984, 4.418, 7.859], [2.687, 1.104, 9.957], [6.647, 6.564, 13.933], [9.368, 2.627, 7.352], [8.218, 2.005, 11.81], [7.318, 6.586, 5.197], [1.026, 5.926, 5.601], [5.529, 4.662, 5.742], [1.467, 9.294, 18.516], [4.132, 6.043, 20.804], [6.619, 0.796, 22.564], [4.132, 9.542, 20.806], [7.062, 2.55, 18.535], [6.661, 6.043, 20.607], [1.414, 6.039, 20.628], [5.462, 4.184, 18.891], [6.618, 4.294, 22.561], [3.819, 0.789, 22.624], [5.591, 0.898, 18.866], [9.059, 7.791, 22.627], [1.373, 4.289, 22.584], [6.619, 7.799, 22.557], [9.388, 2.536, 20.812], [7.872, 6.231, 16.729], [6.951, 9.61, 18.482], [4.264, 8.08, 17.174], [5.517, 7.924, 18.974], [10.662, 4.19, 18.796], [7.926, 4.442, 18.565], [6.661, 9.55, 20.603], [2.67, 6.04, 22.207], [8.177, 0.778, 18.901], [1.344, 5.966, 18.419], [9.114, 4.53, 16.826], [10.506, 0.788, 21.107], [9.581, 0.744, 17.401], [7.912, 9.541, 22.192], [2.236, 5.084, 16.534], [1.415, 9.541, 20.626], [5.916, 2.489, 16.716], [2.731, 4.462, 18.854], [2.67, 2.538, 22.207], [9.197, 7.451, 14.706], [10.503, 4.288, 21.11], [8.272, 9.751, 16.832], [7.911, 6.04, 22.194], [2.67, 9.54, 22.208], [9.388, 9.539, 20.81], [10.733, 7.749, 19.029], [0.274, 9.443, 16.928], [6.663, 2.539, 20.604], [1.546, 2.693, 18.535], [2.611, 7.543, 18.198], [10.162, 1.209, 14.047], [7.911, 2.537, 22.193], [3.819, 7.79, 22.623], [5.25, 4.292, 21.088], [4.095, 4.29, 17.352], [6.76, 6.171, 18.479], [1.416, 2.534, 20.625], [4.134, 2.541, 20.808], [9.22, 7.876, 16.786], [4.507, 0.81, 16.931], [5.143, 6.155, 17.166], [5.249, 7.794, 21.086], [5.251, 0.792, 21.087], [2.355, 3.51, 14.464], [1.374, 7.791, 22.584], [9.057, 4.287, 22.625], [3.299, 2.371, 17.528], [10.504, 7.79, 21.109], [8.026, 7.853, 18.539], [3.858, 7.971, 15.317], [0.486, 0.722, 18.994], [1.375, 0.792, 22.584], [9.061, 0.787, 22.626], [0.623, 2.05, 16.919], [9.389, 6.04, 20.815], [3.818, 4.292, 22.622], [8.592, 2.481, 17.107], [6.526, 5.801, 15.536], [5.648, 9.591, 16.9], [0.75, 7.731, 13.167], [1.682, 1.528, 15.103], [3.875, 0.953, 15.102], [6.275, 2.47, 13.92], [3.801, 9.616, 13.777], [8.863, 2.99, 13.71], [3.15, 9.98, 17.64], [7.616, 4.1, 15.39], [5.95, 1.667, 11.902], [1.452, 9.892, 13.395], [1.68, 6.037, 14.117], [4.044, 6.183, 14.027], [3.935, 2.744, 13.836]]}, "run_times": ["melt and quench of 2 cells with the learned potential PET-MAD, 64 runs (159 atoms): 1,928 to 5,851 s each on 4 vCPUs (AMD EPYC, Intel Xeon).", "r²SCAN relaxation, 124 runs (159 atoms): 124 to 1,254 s each on 16 vCPUs (AMD EPYC, Intel Xeon).", "HSE06 single point, 4 runs (159 atoms): 362 to 1,818 s each on 16 vCPUs (AMD EPYC, Intel Xeon)."]}